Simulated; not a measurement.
{"formula": "ScZrSb2", "space_group": "R-3m", "property": "electric field gradients and quadrupole couplings", "method": {"name": "r²SCAN+rVV10", "program": "dft", "known_error": "In our tests on 74 crystals, 83 quadrupole couplings of various elements lay typically 10% from the measured ones, and within 25% four times in five, though small ones can be far off."}, "notes": ["The gradients are for atoms at rest. Vzz is the tensor's principal value of largest size. A coupling is the size of eQVzz/h, for the isotope's tabulated quadrupole moment Q (Stone, IAEA, INDC(NDS)-0833, 2021).", "Spin–orbit coupling is left out, which can move the gradients at and beside Sb. In our tests it moved some heavy elements' by next to nothing, and Bi's in Bi₂Se₃ by over half."], "caution": "Some of these results are doubtful; see the notes after them.", "values": {"sites": {"Sc": {"Vzz_1e21_V_per_m2": 0.43, "asymmetry": 0.0, "isotope": "45Sc", "quadrupole_coupling_size_MHz": 2.26, "highest_NQR_line_MHz": 0.485}, "Zr": {"Vzz_1e21_V_per_m2": -1.39, "asymmetry": 0.0, "isotope": "91Zr", "quadrupole_coupling_size_MHz": 5.9, "highest_NQR_line_MHz": 1.77}, "Sb": {"Vzz_1e21_V_per_m2": -0.55, "asymmetry": 0.0, "Vzz_axis": "along c", "isotope": "121Sb", "quadrupole_coupling_size_MHz": 7.24, "highest_NQR_line_MHz": 2.17}}}, "structure": {"cell": {"a": 4.107, "c": 20.381}, "sites": [["Sc", "3a", 0, 0, 0], ["Zr", "3b", 0, 0, 0.5], ["Sb", "6c", 0, 0, 0.2507]], "relaxed_in": "r²SCAN+rVV10", "starting_structure": "a calculated one from the Alexandria database"}, "ground_state": {"method": "r²SCAN+rVV10", "program": "dft", "energy_above_hull_meV_per_atom": 52, "magnetic_order": "none"}, "notes_on_the_results": {"notes": ["By Löwdin's projections, Sb's p orbital along the axis of Vzz holds 1.32 electrons, and the two across it 1.31 each on average. These counts move charge from anions to cations, so they compare only between sites with like neighbours, and to about 0.03 electron. In our tests an imbalance of under 0.2 electron followed the gradient poorly.", "At Sc and Zr, a coarser mesh of k-points may change the gradient by up to a quarter, or by 0.04 × 10²¹ V/m² where it is small."]}, "run_times": {"this_property": ["r²SCAN+rVV10 single point with electric field gradients, 2 runs (4 atoms): 8 s (4,000 k-points) and 24 s (10,976 k-points) on 16 vCPUs.", "r²SCAN+rVV10 single point (4 atoms, 2,048 k-points): 21 s on 4 vCPUs (AMD EPYC).", "Together these used 9.9 vCPU-minutes."]}}